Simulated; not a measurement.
{"formula": "Y3VCo8", "space_group": "R3m", "property": "plasma frequency and Fermi velocity", "method": {"name": "r²SCAN", "program": "The DFT code and BoltzTraP2 26.3.1", "known_error": "In our tests on 28 metals, its plasma frequencies missed the measured ones by 13% in the median and were mostly too high, most of all in the magnets Fe and FeSn, at 1.7 and 2.6 times the measured."}, "notes": ["BoltzTraP2 interpolated the bands from 396 irreducible k-points. The sums over the Fermi surface are at 300 K, without spin–orbit coupling. The plasma frequency is Drude's, unscreened. All electrons are taken to have one mean free path λ, which isn't calculated. Correlations that make electrons heavier are left out.", "These are the figures of the magnetic order that is given, and can change much with that order.", "The remaining notes are on the crystal's structure and ground state.", "r²SCAN puts the magnetic metals Cr, Fe and Co too low in energy beside many of their compounds, so one that has been made can seem unstable, most of all where that element is among its competing phases.", "r²SCAN can give a metal moments that are too large, or that the real one lacks, and can choose the wrong order."], "structure": {"cell": {"a": 5.123, "c": 23.7}, "sites": [["Y", "3a", 0, 0, 0], ["Y", "3a", 0, 0, 0.1416], ["Y", "3a", 0, 0, 0.2838], ["V", "3a", 0, 0, 0.469], ["Co", "3a", 0, 0, 0.6376], ["Co", "3a", 0, 0, 0.8119], ["Co", "9b", 0.1652, 0.8348, 0.5557], ["Co", "9b", 0.1747, 0.8253, 0.3924]], "relaxed_in": "r²SCAN", "starting_structure": "a calculated one from the Materials Project"}, "values": {"plasma_frequency_eV": 2.17, "rms_fermi_velocity_1e5_m_per_s": 1.78, "resistivity_times_mean_free_path_1e-16_ohm_m2": 21.6, "lowest_plasma_frequency_eV": 2.1, "highest_plasma_frequency_eV": 2.2, "resistivity_times_mean_free_path_along_best_axis_1e-16_ohm_m2": 21.3, "resistivity_times_mean_free_path_along_worst_axis_1e-16_ohm_m2": 22.3, "spin_polarisation_of_current_percent": 44}, "ground_state": {"method": "r²SCAN", "program": "dft", "energy_above_hull_meV_per_atom": 85, "magnetic_order": "ferrimagnetic"}, "notes_on_the_results": {"notes": ["The plasma frequency is 2.20 eV in the ab plane and 2.10 along c, with a root mean square of 2.17.", "The resistivity times λ is 21.3 × 10⁻¹⁶ Ω m² in the ab plane and 22.3 along c, with a harmonic mean of 21.6.", "The mean plasma frequency is 1.84 eV for the majority spin and 1.15 eV for the minority spin, which add in squares. In these sums the two spins have 0.34 and 0.51 states per eV and atom, with root-mean-square velocities of 2.40 and 1.21 × 10⁵ m/s. With one relaxation time, the current's spin polarisation is 44%, in favour of the majority spin."]}, "run_times": {"this_property": ["r²SCAN single point with band energies, 5 runs (12 atoms, 784 k-points, spin-polarised): from 29 s (bands at 58 k-points) to 87 s (bands at 396 k-points) on 16 vCPUs (AMD EPYC), summing to 5.3 min.", "BoltzTraP2, band interpolation and Boltzmann transport, 3 runs (12 atoms): from 6 s (22 bands, 58 irreducible k-points) to 10 s (23 bands, 396 irreducible k-points) on 4 vCPUs (AMD EPYC), summing to 22 s.", "Together these used 87 vCPU-minutes."]}}